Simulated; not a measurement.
{"formula": "KCaP3O9", "space_group": "P-6c2", "property": "dielectric response", "method": {"name": "r²SCAN perturbation theory, at 0 K", "program": "dft", "known_error": "In our tests against measurements, in r²SCAN, electronic permittivities of main-group and closed-shell compounds were typically 4% too high (65 crystals), and static ones under 20 were 4% off (85, mostly measured at room temperature)."}, "notes": ["The indices and the reflectance, at normal incidence, hold well below the gap and above the vibrations, and the polarisability is by Clausius and Mossotti's relation.", "Tensors have x along a and y in the plane of a and b, and a Born tensor is that of the atom at its site's listed position, with a row for each direction of the field. An element's sites are numbered in the structure's order.", "The listed frequencies are harmonic, at Γ and transverse, with each degenerate set given once. Stability away from Γ wasn't calculated.", "The static permittivity is for a cell that keeps its shape, so it leaves out any part from a piezoelectric strain.", "The remaining notes are on the crystal's structure and ground state.", "The gap in r²SCAN is typically 20 to 30% too narrow, by our tests."], "values": {"static_permittivity": 5.05, "electronic_permittivity": 2.3, "ionic_permittivity": 2.75, "refractive_index": 1.52, "principal_refractive_indices": [1.515, 1.515, 1.515], "birefringence": 0.0, "reflectance_below_the_gap": 0.042, "electronic_polarisability_Å3_per_formula_unit": 15.1, "static_permittivity_tensor": [[5.14, 0, 0], [0, 5.14, 0], [0, 0, 4.85]], "electronic_permittivity_tensor": [[2.3, 0, 0], [0, 2.3, 0], [0, 0, 2.3]], "born_charges_e": [{"site": "K", "mean": 1.22, "tensor": [[1.24, 0, 0], [0, 1.24, 0], [0, 0, 1.17]]}, {"site": "Ca", "mean": 2.52, "tensor": [[2.38, 0, 0], [0, 2.38, 0], [0, 0, 2.81]]}, {"site": "P", "mean": 3.42, "tensor": [[3.12, 0.2, 0], [0.39, 4.02, 0], [0, 0, 3.13]]}, {"site": "O1", "mean": -1.66, "tensor": [[-1.11, 0.38, 0], [0.28, -3.1, 0], [0, 0, -0.78]]}, {"site": "O2", "mean": -1.5, "tensor": [[-1.5, -0.18, 0.64], [-0.18, -1.16, 0.19], [0.49, 0.18, -1.84]]}], "infrared_active_frequencies_cm-1": [75, 104, 108, 130, 229, 233, 303, 307, 328, 365, 371, 489, 494, 529, 755, 757, 1030, 1033, 1102, 1105, 1244], "permittivity_that_each_adds": [0.02, 0.01, 0.23, 0.58, 0.43, 0.42, 0.0, 0.05, 0.06, 0.0, 0.15, 0.23, 0.03, 0.01, 0.0, 0.12, 0.09, 0.16, 0.04, 0.01, 0.11], "other_optical_frequencies_cm-1": [67, 78, 88, 101, 103, 123, 140, 142, 148, 173, 217, 282, 340, 346, 347, 360, 365, 474, 480, 483, 492, 538, 602, 602, 640, 644, 920, 920, 1168, 1172, 1237, 1243, 1336], "highest_polar_longitudinal_frequency_cm-1": 1334}, "structure": {"cell": {"a": 6.813, "c": 10.429}, "sites": [["K", "2a", 0, 0, 0], ["Ca", "2c", "1/3", "2/3", 0], ["P", "6k", 0.4352, 0.0641, 0.25], ["O", "6k", 0.4402, 0.3016, 0.25], ["O", "12l", 0.0541, 0.3845, 0.1275]], "relaxed_in": "r²SCAN", "starting_structure": "a measured one from the Crystallography Open Database"}, "ground_state": {"method": "r²SCAN", "program": "dft", "energy_above_hull_meV_per_atom": 1, "magnetic_order": "none"}, "notes_on_the_results": {"notes": ["Of the 2.75 that the ions add to the mean permittivity, 0.58 comes from the vibration at 130 cm⁻¹ (kinetic energy 87% K), 0.43 from that at 229 cm⁻¹ (74% Ca and 18% O) and 0.42 from that at 233 cm⁻¹ (68% Ca and 28% O). The lowest vibration that adds 0.1 or more is at 108 cm⁻¹ (80% K and 13% O), and adds 0.23. The polar vibrations' mean frequency, weighted by what each adds and taken over inverse squares, is 192 cm⁻¹.", "The lowest optical vibration's kinetic energy is 84% O, and the highest one's 55% O and 45% P."]}, "run_times": {"this_property": ["r²SCAN DFPT Γ-point phonons, permittivity and Born charges with their ground state (28 atoms, 48 k-points, further k-points of its own for the field's response): 70 s on 16 vCPUs (AMD EPYC)."]}}